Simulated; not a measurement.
{"formula": "LaNiB4", "space_group": "I4/mmm", "property": "optical response and colour of a metal", "method": {"name": "r²SCAN", "program": "dft", "known_error": "In our tests on 21 metals, its reflectance near 633 nm missed the measured one by 4 percentage points in the median, but by 19 to 28 in copper, TiN and AuAl₂, and in an earlier test by 38 in VN."}, "notes": ["The spectrum is that of independent particles, without local fields or spin–orbit coupling. The free electrons' damping isn't calculated, but taken as 0.1 eV. The transitions between bands are smeared by 0.1 eV, and their lifetimes, which would smooth peaks and dips, are left out.", "A reflectance is a flat surface's at normal incidence, and the colour is that of its mirror reflection in daylight. They and ε are means over polarisations. The film is free-standing and has that mean ε, and the sunlight is AM1.5G. The sphere is far smaller than the wavelength, and a value for a range is a mean over photon energy. The dip is the lowest clear local minimum from 390 to 750 nm, and its place is only rough.", "r²SCAN misplaces the f levels of La, so the transitions from or to them are unreliable.", "The lowest plasmon is taken as the first energy at which ε₁ rises through zero with an ε₂ under 2, or under 5 if that zero is sharp. The strongest peak of energy loss can lie far higher. Over 8 eV ε₁ often grazes zero, so the plasmon can be many eV wide, and another zero could have counted. Its energy hasn't been tested against measurement."], "structure": {"cell": {"a": 7.763, "c": 8.707}, "sites": [["La", "4d", 0, 0.5, 0.25], ["La", "4e", 0, 0, 0.2937], ["Ni", "8i", 0.2264, 0, 0], ["B", "16l", 0.2223, 0.3864, 0], ["B", "16m", 0.2356, 0.2356, 0.1503]], "relaxed_in": "r²SCAN", "starting_structure": "a guess, made by putting other elements into another crystal's structure, and relaxing or resizing it with learned potentials"}, "values": {"unscreened_plasma_energy_of_free_electrons_eV": 2.44, "least_unscreened_plasma_energy_over_polarisations_eV": 2.37, "polarisation_of_plasmon_and_onset": "none, as they are those of the mean ε", "lowest_plasmon_eV": 16.1, "interband_onset_eV": null, "reflectance_percent": {"450 nm": 40, "550 nm": 42, "633 nm": 46, "650 nm": 47}, "permittivity_at_633_nm": {"ε1": 1.3, "ε2": 14}, "dip_in_reflectance": {"wavelength_nm": 510, "reflectance_percent": 38}, "interband_ε2": {"0.5 eV": 50, "0.75 eV": 25, "1 eV": 25, "1.25 eV": 26, "1.5 eV": 23, "2 eV": 14, "3 eV": 13, "5 eV": 7.5}, "colour_CIELAB": {"L*": 71, "a*": 4, "b*": 2, "C*": 4}, "sunlight_absorbed_by_an_opaque_piece_percent": 51, "daylight_through_a_10_nm_film_percent": 36, "width_of_hyperbolic_range_eV": 0.0, "absorption_of_a_small_sphere_in_water_um2_per_um3": {"400 to 700 nm": 17, "700 to 1350 nm": 6.1}, "mean_interband_ε2_from_800_to_2500_nm": 28}, "ground_state": {"method": "r²SCAN", "program": "dft", "energy_above_hull_meV_per_atom": 28, "magnetic_order": "none"}, "notes_on_the_results": {"notes": ["The free electrons' plasma energy is 2.44 eV (2.4 across c and 2.6 along c). The mean ε₁ first rises through zero at 0.78 eV, but with an ε₂ of 24 that is too damped to count as a plasmon. The lowest zero that is sharp, or has little loss, is the plasmon at 16.10 eV.", "The mean ε₂ of the transitions between bands is already over 1 at 0.3 eV, the lowest energy that is looked at, so no onset is given. A clear window, in which it stays under 1 just above the plasmon, is looked for only where the plasmon lies under 5 eV.", "At 633 nm, depending on the polarisation, it reflects 49% across c and 41% along c, a contrast of 8 points.", "The absorption of a small sphere of it in water has no strong, clear peak between 0.5 and 5 eV, but rises to 44 μm² per μm³ by 5 eV. The sphere's plasmon needs ε₁ near −3.5 and a small ε₂.", "From 1.51 eV to 1.82 eV, ε₁ is negative for one polarisation and positive for another, and that is the widest of several such stretches. But to count as hyperbolic it has to be larger in size than ε₂ in both, and no such range is 0.05 eV wide. Within that stretch it comes nearest at 1.64 eV, where ε is −1.3 + 21i across c and 1.6 + 14i along c."]}, "run_times": {"this_property": ["r²SCAN single point with independent-particle optics (24 atoms, 6×6×6 k-mesh, 239 bands, k·p interpolation between the k-points): 3.2 min on 4 vCPUs (AMD EPYC)."]}}